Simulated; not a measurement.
{"formula": "MgRh2", "space_group": "Cm", "property": "band gap", "method": {"name": "HSE06, without phonons or spin–orbit coupling", "program": "dft", "known_error": "In our tests HSE06 closed several narrow gaps, of up to 0.3 eV, and an optical one of 0.75 eV. A zero can also be false where the real crystal has a lower symmetry."}, "caution": "The crystal's structure or ground state is in some doubt; see the notes after the results.", "structure": {"cell": {"a": 9.83, "b": 2.79, "c": 6.505, "beta": 103.2}, "sites": [["Mg", "2a", 0, 0, 0], ["Mg", "2a", 0.3156, 0, 0.6391], ["Rh", "2a", 0.044, 0, 0.5988], ["Rh", "2a", 0.375, 0, 0.2647], ["Rh", "2a", 0.6524, 0, 0.317], ["Rh", "2a", 0.718, 0, 0.9316]], "relaxed_in": "r²SCAN", "starting_structure": "a calculated one from the Alexandria database"}, "values": {"band_gap_eV": 0.0}, "ground_state": {"method": "r²SCAN", "program": "dft", "energy_above_hull_meV_per_atom": 79, "band_gap_eV": 0.0, "magnetic_order": "none"}, "notes_on_the_results": {"notes": ["The remaining notes are on the crystal's structure and ground state.", "Another structure of this formula, one built by analogy with a form of MgIr₂, in space group P6_3/mmc, lies 60 meV per atom below the crystal."]}, "run_times": {"this_property": ["HSE06 single point with band energies (6 atoms, 192 k-points, bands at 7 k-points): 32 s on 16 vCPUs (Intel Xeon)."]}}